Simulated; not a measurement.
{"formula": "Y5IrCu4", "space_group": "P4/mmm", "property": "Bader charges", "method": {"name": "r²SCAN, with Bader's analysis of the density", "program": "our DFT code", "known_error": "In our tests on over 100 crystals, our DFT code's and VASP's mean charges of an element differed by 0.01 e in the median, and by about 0.3 e at most, in perchlorates, where our DFT code's match a calculation with all the electrons."}, "notes": ["Sites are numbered by element in the order of the structure's list, and are given only where an element's atoms differ by 0.05 e or more.", "A Bader charge is not an oxidation state: in a salt it's usually smaller, and in an alloy it also counts how the atoms share the space.", "Our own script averages the atoms' charges, and gives any maximum of the density on a bond between two like atoms of a non-metal or metalloid to those atoms.", "Electrons between the atoms, as in an electride, count as an atom's unless the density has a maximum there.", "The values leave out spin–orbit coupling."], "structure": {"cell": {"a": 3.456, "c": 17.303}, "sites": [["Y", "1a", 0, 0, 0], ["Y", "2g", 0, 0, 0.2009], ["Y", "2g", 0, 0, 0.4038], ["Ir", "1d", 0.5, 0.5, 0.5], ["Cu", "2h", 0.5, 0.5, 0.0991], ["Cu", "2h", 0.5, 0.5, 0.3002]], "relaxed_in": "r²SCAN", "starting_structure": "a calculated one from the Alexandria database"}, "values": {"mean_charges_e": {"Y": 1.55, "Ir": -1.99, "Cu": -1.45}, "charges_of_unlike_sites_e": {"Y1": 1.5, "Y2": 1.51, "Y3": 1.62, "Cu1": -1.5, "Cu2": -1.4}, "mean_basin_volumes_Å3": {"Y": 16.1, "Ir": 28.2, "Cu": 24.5}}, "ground_state": {"method": "r²SCAN", "program": "our DFT code", "energy_above_hull_meV_per_atom": 46, "magnetic_order": "none"}, "run_times": {"this_property": ["Our DFT code, r²SCAN single point with Bader charges (10 atoms, 392 k-points): 25 s on 4 vCPUs (AMD EPYC)."]}}